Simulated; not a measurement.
{"formula": "K2Na2F5", "space_group": "C2/m", "property": "relaxed structure and formation energy", "method": {"name": "r²SCAN", "program": "dft", "known_error": "On oxides and halides in our tests, it missed measured formation enthalpies by 0.07 eV per atom and volumes by 1% on average. Its competing phases and elements may have used any of our builds. Put on one zero, their energies agreed within 0.13 meV per atom in nine of ten, but about one magnetic run in fifty ended in another state."}, "notes": ["The hull is built from a list of measured and predicted phases of these elements, in the same method. Most of those were relaxed by a learned potential and then loosely by DFT, which in a few left the potential's cell as it was.", "A label such as F1 counts that element's sites, in the structure's order.", "The formation energy is relative to bcc K, bcc Na and F₂ molecules.", "Our list of phases has no other structure of this formula, so none was compared.", "Where the moments lie on non-metals, the gap in r²SCAN can be far narrower than a hybrid functional's.", "r²SCAN can choose the wrong magnetic order, or give one to a crystal that really has none."], "caution": "Some of these results are doubtful; see the notes after them.", "values": {"formation_energy_eV_per_atom": -2.583, "energy_above_hull_meV_per_atom": 62, "cohesive_energy_eV_per_atom": 3.5, "band_gap_eV": 1.21, "gap_is_direct": false, "least_direct_gap_eV": 1.22, "density_g_per_cm3": 2.59, "volume_Å3_per_atom": 15.6, "magnetic_order": "ferromagnetic", "kind_of_order_is_decided_in_this_method": false, "net_moment_μB_per_formula_unit": 1.0, "dimensions_of_bonding": 3, "is_polar": false, "nearest_neighbours_Å": {"F–F": 2.18, "Na–F": 2.2, "K–F": 2.51}, "neighbours": {"K": "8 F at 2.51 to 2.95 Å", "Na": "6 F at 2.20 to 2.54 Å", "F1": "2 F at 2.18 Å, 2 Na at 2.22 Å and 4 K at 2.94 Å", "F2": "1 F at 2.18 Å, 2 Na at 2.20 and 2.54 Å and 3 K (2 at 2.51 and 1 at 2.70 Å)", "F3": "3 Na (1 at 2.22 and 2 at 2.44 Å) and 3 K (1 at 2.59, 1 at 2.86 and 1 at 2.95 Å)"}, "shortest_distances_of_other_pairs_Å": {"K–K": 3.31, "Na–Na": 3.35, "K–Na": 3.53}, "lowest_mixture_of_other_formulas": [{"formula": "NaF", "space_group": "Fm-3m", "share_of_atoms": 0.444, "formation_energy_eV_per_atom": -2.951, "structure_is_from": "the Materials Project"}, {"formula": "KF2", "space_group": "I4/mmm", "share_of_atoms": 0.333, "formation_energy_eV_per_atom": -2.048, "structure_is_from": "our own calculations"}, {"formula": "KF", "space_group": "Fm-3m", "share_of_atoms": 0.222, "formation_energy_eV_per_atom": -2.929, "structure_is_from": "the Materials Project"}], "energy_above_that_mixture_meV_per_atom": 62}, "structure": {"cell": {"a": 11.268, "b": 4.866, "c": 5.786, "beta": 117.72}, "sites": [["K", "4i", 0.3862, 0, 0.1055], ["Na", "4i", 0.1361, 0, 0.4269], ["F", "2a", 0, 0, 0], ["F", "4i", 0.1189, 0, 0.7909], ["F", "4i", 0.3574, 0, 0.5877]], "relaxed_in": "r²SCAN", "before_relaxation": {"source": "a calculated one from the Alexandria database", "space_group": "C2/m", "cell": {"a": 11.537, "b": 4.959, "c": 5.881, "beta": 117.57}, "sites": [["K", "4i", 0.388, 0, 0.1136], ["Na", "4i", 0.138, 0, 0.4242], ["F", "2a", 0, 0, 0], ["F", "4i", 0.1246, 0, 0.7949], ["F", "4i", 0.357, 0, 0.5857]]}}, "notes_on_the_results": {"notes": ["DFT reaches this structure both by itself and after a learned potential has taken the relaxation's first steps. No distortion of lower symmetry was looked for, except any that an order of spins or orbitals brings, so the crystal may be unstable against one.", "The lowest orders that were compared lie within 1 meV per magnetic atom of each other, so in this method the crystal would order only below about 10 K, if at all, unless other pairs of spins couple more strongly.", "Through its 6 F, Na shares edges with 3 Na, and corners with 3 Na (Na–F–Na 174 to 180°). That count leaves out K.", "The relaxed crystal is itself among the listed phases, one from Alexandria.", "The magnetic order is undecided, since the lowest states are too close to rank with confidence.", "The band gap is indirect, from the zone-boundary point k = (1, 0, −0.5) to a point near k = (0.48, 0, −0.24). Both edges of the gap belong to the minority spin. The least direct gap within one spin lies at a point near k = (0.5, 0, −0.29). Here k is in the reciprocal axes of the conventional cell."]}, "run_times": {"relaxation_and_ground_state": ["The learned potential PET-MAD, first guess at the structure, which DFT may not use (9 atoms): 9 s on 4 vCPUs (AMD EPYC).", "r²SCAN single point, 11 runs: from 6 s (9 atoms, 48 k-points, light settings) to 17 s (9 atoms, 72 k-points, spin-polarised) on 4 vCPUs (Intel Xeon), summing to 1.9 min.", "r²SCAN single point, 4 runs (spin-polarised): from 4 s (18 atoms, 32 k-points, light settings) to 33 s (18 atoms, 168 k-points) on 16 vCPUs, summing to 63 s.", "r²SCAN relaxation, 3 runs (9 atoms, spin-polarised): from 6 s (72 k-points, 5 steps) to 42 s (288 k-points, 10 steps) on 16 vCPUs, summing to 56 s.", "r²SCAN single point with band energies, 2 runs (9 atoms, 336 k-points, spin-polarised): 11 s (bands at 48 k-points) and 15 s (bands at 141 k-points) on 16 vCPUs (Intel Xeon).", "Together these used 47 vCPU-minutes."]}}